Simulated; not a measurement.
{"formula": "Cs3Bi2I6Cl3", "space_group": "P-3m1", "property": "the gap's shift by zero-point motion and by warming, and its slope", "method": {"name": "the gap with temperature, starting from the crystal as relaxed in r²SCAN+rVV10", "program": "VASP 6.6.1; our DFT code; the learned potential PET-OMAD; the learned potential PET-MAD", "settings": {"functional": "r2SCAN"}, "run_in": "r²SCAN", "in_general": "Second-order perturbation theory (Allen, Heine and Cardona, non-adiabatic) shifts the ground state's band edges by PBEsol's or r²SCAN's harmonic phonons, corrected for long polar waves. Thermal expansion comes from a learned potential, which relaxes the crystal itself, and its effect from the ground state's method. Anharmonicity, spin–orbit coupling and excitons are omitted. PBE's zero-point shifts mostly lie within 25% of measured ones (Miglio and others, 2020), and slopes are usually too gentle. A run that names no functional takes r²SCAN where the tool allows that for the crystal, and otherwise PBEsol. In our tests on 15 crystals, r²SCAN's zero-point shifts were 40% over measured ones at the median. PBEsol's shifts are ABINIT's or Quantum ESPRESSO 7.5's, with our own pseudopotentials. r²SCAN's are VASP's, from displaced supercells. Our scripts join the sums and work out α, the expansion, supercells' force constants and, outside ABINIT, the longest waves."}, "values": {"zero-point_shift_of_the_gap_with_r²SCAN's_phonons_in_meV": null, "shift_of_the_gap_at_300_K_from_the_static_crystal's_with_r²SCAN's_phonons_in_meV": null, "change_of_the_gap_with_temperature_near_300_K_with_r²SCAN's_phonons_in_meV/K": null, "change_of_the_gap_with_temperature_near_300_K_at_a_fixed_lattice_with_r²SCAN's_phonons_in_meV/K": null, "zero-point_shift_of_the_gap_at_a_fixed_lattice_with_r²SCAN's_phonons_in_meV": null, "shift_of_the_gap_at_300_K_at_a_fixed_lattice_with_r²SCAN's_phonons_in_meV": null, "band_gap_at_300_K_with_r²SCAN's_phonons_in_eV": null, "Fröhlich_coupling_α_of_the_more_strongly_coupled_carrier_with_r²SCAN's_phonons": null}, "structure": {"cell": {"a": 8.231, "c": 9.941}, "sites": [["Cs", "1a", 0, 0, 0], ["Cs", "2d", "1/3", "2/3", 0.3148], ["Bi", "2d", "1/3", "2/3", 0.8353], ["I", "6i", 0.163, 0.837, 0.67], ["Cl", "3e", 0.5, 0, 0]], "relaxed_in": "r²SCAN+rVV10", "starting_structure": "a calculated one, made by putting other elements into a structure from the Materials Project or the Crystallography Open Database and relaxing it with the learned potential PET-OMat"}, "notes_on_the_results": {"notes": ["The gap with temperature, by the non-adiabatic theory of Allen, Heine and Cardona in VASP, with r²SCAN's electrons and harmonic phonons in the ground state's own cell: no result. In r²SCAN it has an imaginary phonon, of 3i meV, away from Γ, so there are no harmonic vibrations to average over. So soft a mode depends on the functional and the meshes, and needn't mean that the crystal distorts. That phonon's wave vector is (0, 0, 0.5), in the reciprocal axes of the printed cell."]}, "run_times": {"this_calculation": ["Our DFT code, r²SCAN single point (14 atoms, 36 k-points): 15 s on 4 vCPUs (Intel Xeon).", "Our DFT code, r²SCAN DFPT permittivity and Born charges with their ground state (14 atoms, 36 k-points, further k-points of its own for the field's response): 61 s on 16 vCPUs (Intel Xeon).", "The learned potential PET-OMAD, relaxation, and quasi-harmonic phonons in supercells (14-atom unit cell): 80 s on 4 vCPUs (AMD EPYC).", "The learned potential PET-MAD, relaxation, and quasi-harmonic phonons in supercells (14-atom unit cell): 1.7 min on 4 vCPUs (AMD EPYC)."]}}